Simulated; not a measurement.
{"formula": "Sr5Zn2", "space_group": "C2/c", "property": "electric field gradients and quadrupole couplings", "method": {"name": "r²SCAN", "program": "dft", "known_error": "In our tests on 74 crystals, none a known magnet or with a U, 83 quadrupole couplings lay typically 10% from the measured ones, but small ones can be far off, and in four salts with nearly degenerate d orbitals Fe's Mössbauer splittings were mostly 1.6 to 3 times too large."}, "notes": ["The gradients are those of the magnetic state, whose order, uneven filling of the orbitals or slight distortion can give a site a gradient or an asymmetry that the structure's symmetry forbids.", "The remaining notes are on the crystal's structure and ground state.", "r²SCAN can give a metal moments that are too large, or that the real one lacks, and can choose the wrong order."], "caution": "Some of these results are doubtful; see the notes after them.", "structure": {"cell": {"a": 18.84, "b": 7.526, "c": 8.336, "beta": 97.64}, "sites": [["Sr", "4e", 0, 0.0753, 0.25], ["Sr", "8f", 0.0916, 0.3977, 0.9207], ["Sr", "8f", 0.2168, 0.0823, 0.3113], ["Zn", "8f", 0.1115, 0.2026, 0.5794]], "relaxed_in": "r²SCAN", "starting_structure": "a calculated one from the Alexandria database"}, "values": {"sites": null}, "ground_state": {"method": "r²SCAN", "program": "dft", "energy_above_hull_meV_per_atom": 23, "magnetic_order": "ferromagnetic", "kind_of_order_is_decided_in_this_method": false}, "notes_on_the_results": {"notes": ["The gradients are for atoms at rest. Vzz is the tensor's principal value of largest size, in 10²¹ V/m², and η its asymmetry. C_Q is the size of eQVzz/h, for ⁶⁷Zn, which has spin 5/2 and Q = +122 mb (Stone, IAEA, INDC(NDS)-0833, 2021). A site's number counts its element's sites in the structure's order. None is given as a value, since a gradient at Zn didn't settle.", "The gradient at Zn didn't settle, since its Vzz of about −2.50 changes by 0.66 on a coarser mesh of k-points.", "Vzz at other sites: Sr1 +1.23, Sr2 −2.82, Sr3 +3.37 (with η = 0.84, so of unsure sign). Vzz at Sr1 is unsure, since it changes much with the k-points.", "At another element's site that isn't called unsure, a coarser mesh of k-points may change the gradient by up to a quarter, or by 0.04 × 10²¹ V/m² where it is small.", "The remaining notes are on the crystal's structure and ground state.", "The magnetic order is undecided, since a rougher run with opposed spins, which are slight within the atomic spheres, ended near or below parallel spins and wasn't followed up."]}, "run_times": {"this_property": ["r²SCAN single point with electric field gradients (14 atoms, 360 k-points, spin-polarised): 19 min on 32 vCPUs (AMD EPYC).", "r²SCAN single point with electric field gradients (14 atoms, 162 k-points, spin-polarised): 5.2 min on 16 vCPUs (AMD EPYC).", "Together these used 11 vCPU-hours."]}}